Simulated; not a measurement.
{"formula": "C7H5Cl2O2Re", "space_group": "P2_1/m", "property": "effective masses", "method": {"name": "r²SCAN+rVV10 without spin–orbit coupling or phonons, as the bare bands' conductivity masses, averaged over each edge's carriers at 300 K", "program": "The DFT code and BoltzTraP2 26.3.1"}, "notes": ["A carrier's mass is the harmonic mean over directions.", "The distance to the next band is the least at one k-point, among the states within 0.1 eV of the edge.", "Values are capped at 50 mₑ. A heavier mass is only rough, and the interpolation's noise can make it far too light.", "Coordinates of k are in the reciprocal axes of the conventional cell.", "The remaining notes are on the crystal's structure and ground state.", "In a crystal of molecules, the gap in r²SCAN+rVV10 was typically 35 to 45% narrower than by G₀W₀ in our tests."], "caution": "Some of these results are doubtful; see the notes after them.", "structure": {"cell": {"a": 6.127, "b": 11.831, "c": 6.129, "beta": 106.59}, "sites": [["Re", "2e", 0.0247, 0.25, 0.4919], ["H", "2e", 0.632, 0.25, 0.6639], ["H", "4f", 0.098, 0.5656, 0.2395], ["H", "4f", 0.3364, 0.1367, 0.9259], ["C", "2e", 0.8152, 0.25, 0.7307], ["C", "4f", 0.0408, 0.6525, 0.2184], ["C", "4f", 0.1888, 0.1907, 0.8755], ["C", "4f", 0.1687, 0.6471, 0.7169], ["O", "4f", 0.2829, 0.585, 0.844], ["Cl", "4f", 0.3001, 0.1165, 0.418]], "relaxed_in": "r²SCAN+rVV10", "starting_structure": "a measured one from the Crystallography Open Database"}, "values": {"electron_mass_mₑ": 2.0, "electron_masses_by_direction_mₑ": {"along b": 1.8, "at 7° from c": 1.9, "at 7° from the normal to the bc plane": 2.4}, "electron_density_of_states_mass_mₑ": 1.8, "effective_density_of_conduction_states_at_300_K_per_cm3": 6.2e+19, "conduction_bottom_at": "zone-boundary point k = (0, 0, 0.5)", "distance_to_the_next_conduction_band_eV": 0.11, "hole_mass_mₑ": 5.0, "hole_masses_by_direction_mₑ": {"along c": 1.9, "along b": 17, "normal to the bc plane": "over 50"}, "hole_density_of_states_mass_mₑ": 9.4, "effective_density_of_valence_states_at_300_K_per_cm3": 7.2e+20, "valence_top_at": "zone-boundary point k = (0.5, 0, 0)", "distance_to_the_next_valence_band_eV": 0.0}, "ground_state": {"method": "r²SCAN+rVV10", "program": "dft", "energy_above_hull_meV_per_atom": 233, "magnetic_order": "none"}, "notes_on_the_results": {"notes": ["Holes, whose edge lies at the zone-boundary point k = (0.5, 0, 0): 1.87 mₑ along c, 16.8 along b and 99 normal to the bc plane, with a harmonic mean of 4.95. Their density-of-states mass, with all bands and valleys, is 9.38 mₑ. At the edge's own wavevector, the next band lies 0.09 eV lower. Among the states within 0.1 eV of the edge, that vertical distance falls to zero.", "The remaining notes are on the crystal's structure and ground state.", "Its volume ends 7% smaller than in the measured structure from which it began. The calculation leaves out thermal and zero-point expansion."], "on_the_method": {"known_error": "We have no test on crystals of molecules or on bands as narrow as its holes', whose masses depend strongly on the functional, and whose real carriers often hop as small polarons."}}, "run_times": {"this_property": ["r²SCAN+rVV10 single point with band energies, 6 runs (34 atoms, 20 k-points): from 8 s (bands at 19 k-points) to 40 s (bands at 320 k-points) on 16 vCPUs, summing to 2.3 min.", "r²SCAN+rVV10 single point with band energies (34 atoms, 20 k-points, bands at 1 k-point): 24 s on 4 vCPUs (Intel Xeon).", "BoltzTraP2, band interpolation and Boltzmann transport (34 atoms, 4 bands, 379 irreducible k-points): 20 s on 4 vCPUs (AMD EPYC).", "Together these used 40 vCPU-minutes."]}}